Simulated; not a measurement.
{"formula": "CuNbO3", "space_group": "P2_1/c", "property": "point defect", "of": {"defect": "W on Nb's site"}, "method": {"name": "r²SCAN supercell at one k-point, searched from several starting structures in PBEsol, relaxed in VASP, given its energies by single points in our DFT code, corrected for its size, and set against HSE06's band edges", "program": "VASP 6.6.1 for the supercells' structures, with our DFT code for their energies, our DFT code for the band edges and the permittivity, and pydefect 0.10.1 for the correction", "known_error": "Twenty donors' levels were 0.15 eV from measured ones on average, but the seven deeper than 0.1 eV were 0.4 off and the worst 1.4; formation energies were 0.5 eV off for Schottky and Frenkel pairs, nearly all in halides, and a like calculation of neutral oxygen vacancies was 0.8 eV off. All those tests but the oxygen vacancies' had VASP's energies for the supercells, and not our DFT code's. The cells weren't relaxed again in our DFT code, which would usually change the energies only slightly."}, "notes": ["Charges from +1 to −1 were calculated, in a supercell of 80 atoms whose images lie 10.2 Å apart. There, at one mean-value k-point, away from Γ, VASP relaxed eleven defect structures with PBEsol, and then, with r²SCAN, the best at each charge that the defect held. A relaxation stops, often at its first step in the second functional, once it is predicted to gain under 4 meV more in the first or 8 meV in the second, and that gain is counted. One that runs out of steps may have up to 50 meV left. The size correction (after Kumagai and Oba) uses a static permittivity of 35 to 54 by axis. Of two sites it is on the one that is lowest at a charge of +1, by 0.00 eV in PBEsol. Its other charges were started only there, and on another site its levels may differ.", "Spin–orbit coupling is left out, though it is strong in the 5d shell of W, so any level or spin that involves that shell is less sure.", "The remaining notes are on the crystal's structure and ground state.", "A real form can lie above another if it is made at high pressure or temperature. DFT can also misrank two forms, as r²SCAN puts rutile above anatase, and hcp Co above bcc.", "r²SCAN binds monovalent Cu in oxides too weakly against divalent Cu and the metal, by about 0.1 eV for each Cu atom in our test against measurement. So it makes Cu₂O unstable against CuO and Cu, though the real one is stable.", "r²SCAN puts Cu's and Ag's filled d levels too high, so such a compound's gap is typically 0.8 to 1.5 eV too narrow, and can close."], "caution": "Some of these results are doubtful; see the notes after them.", "structure": {"cell": {"a": 5.65, "b": 5.115, "c": 7.685, "beta": 95.35}, "sites": [["Cu", "4e", 0.2403, 0.2303, 0.0025], ["Nb", "4e", 0.2584, 0.732, 0.2815], ["O", "4e", 0.0527, 0.0646, 0.8079], ["O", "4e", 0.247, 0.6215, 0.0056], ["O", "4e", 0.437, 0.0549, 0.1917]], "relaxed_in": "r²SCAN", "starting_structure": "a measured one from the Crystallography Open Database"}, "values": {"host_band_gap_eV": 1.82, "stable_charges": [1, 0], "further_charges_may_be_stable": true, "transition_levels": [{"charges": "+1/0", "above_valence_band_eV": 1.75, "below_conduction_band_eV": 0.07, "kind": "probably a shallow donor"}], "formation_energy_with_fermi_level_at_valence_band_top_eV": {"+1": -0.37, "0": 1.38}, "formation_energy_with_fermi_level_in_mid_gap_eV": 0.54, "growth_for_these_energies": {"favours_the_defect": "most", "chemical_potentials_from_elements_at_0_K_eV": {"W": -4.83, "Nb": -6.26}, "in_equilibrium_with": ["the phases into which the crystal would decompose, in its place", "elemental Cu", "solid CuO from the Materials Project", "solid Nb₂O₅ from the Materials Project", "solid Nb₁₂WO₃₃ from the Materials Project"]}, "unpaired_electrons": {"+1": 0, "0": 1}}, "ground_state": {"method": "r²SCAN", "program": "our DFT code", "energy_above_hull_meV_per_atom": 73, "magnetic_order": "none"}, "notes_on_the_results": {"notes": ["Aligned by the mean electrostatic potential, HSE06's valence-band top lies 0.89 eV below r²SCAN's, and its conduction-band bottom 0.12 eV above r²SCAN's, whose gap is 0.82 eV with the supercell's settings. Unless it is said below, a deep level stays put while those edges move, so its depth changes by that edge's shift.", "The formation energies and levels are from single points in our DFT code with r²SCAN, at the same k-point, on the structures that VASP relaxed: the perfect cell's and the defect's at charges of +1 and 0. The elements' energies are our DFT code's too, as the chemical potentials are. The structures, the spins and the orbitals that decide which states count are VASP's. So are r²SCAN's own gap and band edges above.", "At a charge of 0 the electron has a wide orbital made of the band's own states, so that electron's energy is counted from the conduction-band bottom, and moves with it from r²SCAN to HSE06.", "At a charge of +1, it has 6 O at 1.83 to 2.07 Å, where Nb had 6 O at 1.89 to 2.19 Å. At a charge of 0, with one unpaired electron and 75% of the atoms' spin on one W and seven Nb, it has 6 O at 1.85 to 2.08 Å, where Nb had 6 O at 1.89 to 2.19 Å.", "These energies put the crystal 73 meV per atom above its competing phases of other formulas, so it is taken as level with them, which narrows the chemical potentials' range or fixes them.", "Where W has a partly filled d or f shell, its levels are less sure, since r²SCAN misplaces such a shell. At a charge of −1 the extra electrons spread widely from each of the search's usual starting structures that settled in PBEsol, whose conduction band lies too low. So four distorted starting structures were relaxed again at a k-point where that band lies 0.22 eV higher. None gave a settled structure with those electrons localised in the gap. A DX centre isn't ruled out.", "O₂ is taken as no richer than at 1000 K and 1 bar, and all else is at 0 K. With the Fermi level less than 0.37 eV above the valence-band top its energy is below zero, so it would form until it had pushed the Fermi level back. No growth is in equilibrium with so unstable a crystal. Its own atoms' chemical potentials are on average 0.07 eV higher than those that are used, and one element's may be many times that, which would shift the formation energies, but not the levels.", "The level (+1/0) is probably shallow, since nearly all of its depth is the correction for the cell's size. Only the nearest neighbours are listed, so longer bonds may be left out.", "The remaining notes are on the crystal's structure and ground state.", "The crystal's relaxation began in space group Pc with 20 atoms in the primitive cell, and ended within 0.03 Å of the higher symmetry of space group P2_1/c.", "Another structure of this formula, a measured one (COD 1530352) in space group C2/m, lies 41 meV per atom below the crystal."]}, "run_times": {"this_property": ["Our DFT code, r²SCAN single point (20 atoms, 48 k-points): 16 s on 4 vCPUs (Intel Xeon).", "Our DFT code, r²SCAN single point (20 atoms, 168 k-points): 8 s on 16 vCPUs (AMD EPYC).", "Our DFT code, HSE06 single point with band energies (20 atoms, 72 k-points, bands at 4 k-points): 2.9 min on 16 vCPUs (Intel Xeon).", "Our DFT code, r²SCAN single point with band energies (20 atoms, 80 k-points, bands at 4 k-points): 19 s on 4 vCPUs (Intel Xeon).", "Our DFT code, r²SCAN DFPT Γ-point phonons, permittivity and Born charges with their ground state (20 atoms, 96 k-points, further k-points of its own for the field's response): 1.9 min on 16 vCPUs (AMD EPYC).", "pydefect, finite-size charge corrections, 12 runs: 2 to 3 s each on 4 vCPUs (AMD EPYC), summing to 30 s.", "Our DFT code, r²SCAN single point, 3 runs (80 atoms, 1 k-point): from 30 s (charged cell) to 1.9 min (spin-polarised) on 4 vCPUs (Intel Xeon), summing to 3.2 min.", "Its runs, timed or not, include those on the perfect crystal, and any on an element, but not those behind its hull of competing phases."]}}